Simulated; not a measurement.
{"formula": "Fe2Si", "space_group": "Pnma", "property": "magnetocrystalline anisotropy and orbital moments", "method": {"name": "r²SCAN with spin–orbit coupling, in the projected form, by second variation, summed by tetrahedra, without the spins' canting", "program": "dft", "known_error": "On 20 ferromagnetic metals in our tests, given their measured structures and orders, it had the measured easy direction for 16 and the anisotropy constant within a factor of two for 10, but another order can reverse its sign. r²SCAN has no unique form for spins that can tilt. On 60 random magnets with small cells, in the DFT code but with smearing, older PAW data and coarser k-meshes, the spin–orbit part in its multicollinear form, which we trust less, differed from the projected form's by a median of 21%, and had the other sign for 6."}, "notes": ["These values belong to the calculated collinear order, which may well not be the real one, and another order would have others.", "The anisotropy field is 2K/M, the magnetic hardness is √(K/μ₀M²), and the bound on the energy product is for a coercivity as large as that field.", "The anisotropy is for 0 K, and includes the dipolar energy. We haven't tested the orbital moments against measurements.", "An element's sites are numbered as they come in the structure.", "The remaining notes are on the crystal's structure and ground state.", "r²SCAN puts the magnetic metals Cr, Fe and Co too low in energy beside many of their compounds, so one that has been made can seem unstable, most of all where that element is among its competing phases.", "r²SCAN can give a metal moments that are too large, or that the real one lacks, and can choose the wrong order."], "caution": "The crystal's structure or ground state is in some doubt; see the notes after the results.", "structure": {"cell": {"a": 4.88, "b": 4.018, "c": 6.983}, "sites": [["Fe", "4c", 0.0201, 0.25, 0.2587], ["Fe", "4c", 0.1874, 0.25, 0.5932], ["Si", "4c", 0.1918, 0.25, 0.9291]], "relaxed_in": "r²SCAN", "starting_structure": "a calculated one from the Alexandria database"}, "values": {"anisotropy_constant_MJ_per_m3": 0.68, "anisotropy_energy_meV_per_magnetic_atom": 0.073, "easy_axis": "b", "hard_axis": "a", "direction_is_clear_of_the_k_point_error": true, "anisotropy_field_T": 1.1, "magnetic_hardness_parameter": 0.6, "bound_on_the_energy_product_kJ_per_m3": 469, "spin_magnetisation_T": 1.54, "orbital_moments_μB": {"spins along b": {"Fe1": 0.049, "Fe2": 0.045, "Si": -0.002}, "spins along c": {"Fe1": 0.049, "Fe2": 0.044, "Si": -0.001}}}, "ground_state": {"method": "r²SCAN", "program": "dft", "energy_above_hull_meV_per_atom": 52, "magnetic_order": "ferromagnetic"}, "notes_on_the_results": {"notes": ["Spin–orbit coupling is added to the collinear state by second variation. In r²SCAN the spin moments within atomic spheres are Fe1 2.64, Fe2 2.09, Si −0.08 μB.", "The easiest direction is b. Spins along c cost 0.073 meV per magnetic atom more, and along a, the hardest, 0.104. The barrier between the first two is K = 0.68 MJ/m³, to within about 0.01 from the k-points and how they are summed.", "In meV per magnetic atom, the energy along c less that along b is made of +0.064 from spin–orbit coupling in second variation with smearing, +0.003 from removing the smearing and +0.006 from the dipolar fields between the atoms (without a sample's shape). Half the change in each element's spin–orbit energy is Fe +0.062, Si +0.001. That splits what two elements cause together equally between them, and would add up to the first part if second order were exact.", "Orbital moments are means over a site's atoms, projected on orthogonalised (Löwdin) atomic orbitals, in second variation, and positive where parallel to the atom's spin.", "The dipolar part is summed over the spin density of the run without spin–orbit coupling. It leaves out each atom's field on itself, taking an atom to be all the points that lie nearest to it.", "In its projected form, r²SCAN sees the spin density only along the direction that is being tested, so a tilt of the spins away from that direction has no exchange field. Symmetry lets the spins cant when they lie along some of these directions. The projected form leaves out the energy of that canting, which can exceed the whole anisotropy, and reverse its sign.", "The finest k-mesh has 2,592 points. The directions' energies are summed on it by tetrahedra, which have no smearing but converge more slowly with the k-mesh. The density, the spin and orbital moments and the elements' shares have a Gaussian smearing of 0.1 eV. The PAW data and the cutoff, of 561 eV, are the defaults of the DFT code.", "The remaining notes are on the crystal's structure and ground state.", "Another structure of this formula, one from the Materials Project in space group P-3m1, lies 23 meV per atom below the crystal."]}, "run_times": {"this_property": ["r²SCAN single point (12 atoms, 324 k-points, spin-polarised): 65 s on 4 vCPUs (Intel Xeon).", "NumPy and SciPy, dipolar sum over the spin density: 12 s on 4 vCPUs (Intel Xeon).", "r²SCAN single point with force-theorem magnetic anisotropy, continued from the converged state (12 atoms, 324 k-points, 2,592-point k-mesh for the non-self-consistent bands, spin-polarised): 14 min on 4 vCPUs (Intel Xeon).", "Together these used 61 vCPU-minutes."]}}